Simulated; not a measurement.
{"formula": "V6Cr5Ge", "space_group": "Immm", "property": "Bader charges", "method": {"name": "r²SCAN, with Bader's analysis of the density", "program": "our DFT code", "known_error": "In our tests on over 100 crystals, our DFT code's and VASP's mean charges of an element differed by 0.01 e in the median, and by about 0.3 e at most, in perchlorates, where our DFT code's match a calculation with all the electrons."}, "notes": ["Sites are numbered by element in the order of the structure's list, and are given only where an element's atoms differ by 0.05 e or more.", "A Bader charge is not an oxidation state: in a salt it's usually smaller, and in an alloy it also counts how the atoms share the space.", "Our own script averages the atoms' charges, and gives any maximum of the density on a bond between two like atoms of a non-metal or metalloid to those atoms.", "Electrons between the atoms, as in an electride, count as an atom's unless the density has a maximum there.", "The remaining notes are on the crystal's structure and ground state.", "r²SCAN puts the magnetic metals Cr, Fe and Co too low in energy beside many of their compounds, so one that has been made can seem unstable, most of all where that element is among its competing phases.", "r²SCAN can give a metal moments that are too large, or that the real one lacks, and can choose the wrong order."], "values": {"mean_charges_e": {"V": 0.52, "Cr": -0.38, "Ge": -1.25}, "charges_of_unlike_sites_e": {"Cr1": -0.43, "Cr2": -0.38, "Cr3": -0.36}, "mean_basin_volumes_Å3": {"V": 11.3, "Cr": 13.7, "Ge": 17.9}}, "structure": {"cell": {"a": 4.16, "b": 5.934, "c": 12.502}, "sites": [["V", "4g", 0, 0.236, 0], ["V", "8l", 0, 0.2549, 0.3302], ["Cr", "2b", 0, 0.5, 0.5], ["Cr", "4i", 0, 0, 0.1685], ["Cr", "4j", 0.5, 0, 0.339], ["Ge", "2c", 0.5, 0.5, 0]], "relaxed_in": "r²SCAN", "starting_structure": "a calculated one from the Alexandria database"}, "ground_state": {"method": "r²SCAN", "program": "our DFT code", "energy_above_hull_meV_per_atom": 71, "magnetic_order": "ferrimagnetic"}, "run_times": {"this_property": ["Our DFT code, r²SCAN single point with Bader charges (12 atoms, 560 k-points, spin-polarised): 49 s on 16 vCPUs (AMD EPYC)."]}}